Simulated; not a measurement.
{"formula": "CsAg2CuS2", "space_group": "C2/m", "property": "relaxed structure and formation energy", "method": {"name": "r²SCAN+rVV10", "program": "dft"}, "notes": ["A learned potential took the relaxation's first steps, and DFT finished it. No distortion of lower symmetry was looked for, except any that an order of spins or orbitals brings, so the crystal may be unstable against one.", "The hull is built from a list of measured and predicted phases of these elements, in the same method. Most of those were relaxed by a learned potential and then loosely by DFT, which in a few left the potential's cell as it was.", "In our tests the cohesive energies of 22 transition metals missed by 0.4 eV per atom on average, and a compound carries its elements' errors in proportion.", "The formation energy is relative to bcc Cs, fcc Ag, fcc Cu and orthorhombic S₈.", "Our list of phases has no other structure of this formula, so none was compared.", "r²SCAN+rVV10 puts Cu's and Ag's filled d levels too high, so such a compound's gap is typically 0.6 to 1.1 eV too narrow, and can close."], "values": {"formation_energy_eV_per_atom": -0.53, "energy_above_hull_meV_per_atom": 30, "cohesive_energy_eV_per_atom": 3.43, "band_gap_eV": 1.88, "gap_is_direct": false, "least_direct_gap_eV": 2.33, "density_g_per_cm3": 4.66, "volume_Å3_per_atom": 28.28, "magnetic_order": "none", "dimensions_of_bonding": 3, "is_polar": false, "nearest_neighbours_Å": {"Cu–S": 2.14, "Ag–S": 2.39, "Cs–S": 3.56}, "neighbours": {"Cs": "6 S (2 at 3.56 and 4 at 3.58 Å)", "Ag": "2 S at 2.39 Å (180° apart), 2 Cu at 2.79 Å and 2 Ag at 2.92 Å", "Cu": "2 S at 2.14 Å (180° apart) and 4 Ag at 2.79 Å", "S": "1 Cu at 2.14 Å, 2 Ag at 2.39 Å and 3 Cs (1 at 3.56 and 2 at 3.58 Å) [SCuAg₂Cs₃ octahedron, angles 75 to 109°]"}, "lowest_mixture_of_other_formulas": [{"formula": "CsAg3S2", "space_group": "C2/m", "share_of_atoms": 0.5, "formation_energy_eV_per_atom": -0.513, "structure_is_from": "the Materials Project"}, {"formula": "CsCu2S2", "space_group": "I4/mmm", "share_of_atoms": 0.417, "formation_energy_eV_per_atom": -0.726, "structure_is_by_analogy": true}, {"formula": "Ag", "share_of_atoms": 0.083}], "energy_above_that_mixture_meV_per_atom": 30}, "structure": {"cell": {"a": 9.531, "b": 5.839, "c": 6.102, "beta": 91.91}, "sites": [["Cs", "2a", 0, 0, 0], ["Ag", "4f", 0.25, 0.25, 0.5], ["Cu", "2d", 0, 0.5, 0.5], ["S", "4i", 0.3477, 0, 0.234]], "relaxed_in": "r²SCAN+rVV10", "before_relaxation": {"source": "a calculated one from the Open Quantum Materials Database", "space_group": "C2/m", "cell": {"a": 9.931, "b": 6.012, "c": 6.069, "beta": 92.12}, "sites": [["Cs", "2a", 0, 0, 0], ["Ag", "4f", 0.25, 0.25, 0.5], ["Cu", "2d", 0, 0.5, 0.5], ["S", "4i", 0.3456, 0, 0.2393]]}}, "notes_on_the_results": {"notes": ["The relaxed crystal is itself among the listed phases, one from OQMD.", "No moments survive from a start with parallel spins.", "The band gap is indirect, from the zone-boundary point k = (0, 0, 0.5) to the zone-boundary point k = (1, 0, 0). The least direct gap lies at a point near k = (0, 0, 0.2). Here k is in the reciprocal axes of the conventional cell."], "on_the_method": {"known_error": "On compounds with a large volume per atom in our tests, it missed measured formation enthalpies by 0.06 eV per atom and volumes by 1.7% on average. Its competing phases and elements may have used any of our builds. Put on one zero, their energies agreed within 0.13 meV per atom in nine of ten, but about one magnetic run in fifty ended in another state."}}, "run_times": {"relaxation_and_ground_state": ["The learned potential PET-MAD, first guess at the structure, which DFT may not use (6 atoms): 18 s on 4 vCPUs (AMD EPYC).", "r²SCAN+rVV10 single point, 2 runs (6 atoms): 10 s (245 k-points) and 13 s (48 k-points, spin-polarised) on 4 vCPUs (Intel Xeon).", "r²SCAN+rVV10 relaxation (6 atoms, 48 k-points, 5 steps): 9 s on 4 vCPUs (AMD EPYC).", "r²SCAN+rVV10 single point with band energies, 3 runs (6 atoms, 60 k-points): from 6 s (bands at 10 k-points) to 17 s (bands at 107 k-points) on 4 vCPUs (Intel Xeon), summing to 33 s.", "Together these used 5.5 vCPU-minutes."]}}